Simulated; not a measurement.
{"material": "amorphous Si₅₁Ca₂₂B₁₄Al₁₃ oxide", "nominal_atomic_percent": {"Al": 4.91, "B": 5.29, "Ca": 8.32, "O": 62.19, "Si": 19.28}, "how_its_cells_were_made": "The learned potential PET-MAD-S 1.6 cooled 6 melts of about 98 atoms (starting temperature 4000 to 4500 K) at 110 to 120 K/ps, with its pressure corrected to DFT's, to 45% of their starting temperature, and then to 300 K in a few ps. VASP, in r²SCAN+rVV10 without spin, then relaxed each glass's atoms and volume at 0 K. Springs kept the hot anions from pairing. So fast a quench leaves more disorder than a real glass has, and the composition may really crystallise or unmix.", "cell": "Number 4 of 6. One cell's values scatter about the glass's.", "atoms_in_the_cell": {"Al": 4, "B": 6, "Ca": 8, "O": 61, "Si": 19}, "structure": {"method": "A learned potential's quench, last relaxed in r²SCAN+rVV10 by our DFT code.", "cubic_cell_side_angstrom": 11.312, "positions_angstrom": {"Al": [[2.93, 8.99, 3.61], [5.58, 0.89, 8.66], [8.39, 5.1, 6.85], [10.9, 3.06, 10.01]], "B": [[0.5, 8.06, 3.87], [4.92, 9.92, 1.93], [3.65, 7.25, 1.49], [10.8, 10.1, 0.84], [4.19, 8.48, 10.65], [7.91, 5.79, 1.84]], "Ca": [[7.73, 0.09, 4.48], [9.45, 8.98, 6.51], [10.41, 5.69, 4.26], [11.03, 0.9, 3.63], [7.01, 6.85, 9.32], [2.09, 7.08, 6.46], [6.98, 0.36, 11.17], [1.31, 8.61, 9.74]], "O": [[7.46, 3.31, 3.08], [0.04, 11.27, 1.4], [5.89, 7.97, 4.47], [3.55, 9.69, 10.12], [10.42, 7.94, 3.5], [5.54, 8.86, 6.97], [4.91, 5.64, 8.6], [7.24, 2.66, 0.59], [7.65, 10.35, 6.4], [6.9, 6.0, 7.07], [6.9, 1.81, 9.31], [1.57, 1.05, 4.69], [10.64, 4.38, 11.19], [1.22, 2.03, 1.96], [7.81, 0.72, 2.1], [6.65, 2.26, 5.24], [3.34, 8.08, 0.41], [0.01, 7.73, 7.78], [7.98, 9.09, 3.48], [1.19, 9.18, 3.54], [5.15, 4.05, 6.43], [3.98, 2.25, 4.96], [5.02, 1.46, 7.17], [5.32, 7.96, 10.28], [7.27, 4.3, 9.82], [9.32, 2.51, 9.61], [9.62, 2.74, 1.73], [7.99, 3.47, 7.46], [2.47, 0.27, 0.36], [9.53, 6.69, 6.1], [0.47, 1.75, 10.74], [6.33, 10.63, 8.77], [4.02, 10.16, 2.87], [2.99, 5.27, 10.4], [1.79, 3.03, 6.39], [9.73, 9.61, 1.6], [4.34, 6.08, 1.24], [9.12, 1.9, 4.52], [9.22, 5.37, 2.03], [2.79, 7.35, 8.71], [7.39, 6.73, 2.67], [0.94, 7.01, 4.57], [5.05, 3.91, 0.03], [3.45, 8.7, 5.29], [2.71, 4.04, 1.33], [9.88, 10.39, 4.31], [4.99, 10.71, 0.77], [0.56, 3.57, 8.7], [7.92, 8.56, 8.21], [8.53, 4.47, 5.16], [0.22, 4.43, 2.38], [11.21, 9.57, 11.02], [0.32, 5.28, 6.71], [5.9, 8.93, 1.98], [2.06, 3.58, 3.91], [7.17, 5.34, 0.79], [4.47, 6.57, 6.18], [4.53, 0.88, 10.06], [9.46, 5.6, 8.29], [2.6, 5.0, 7.78], [3.29, 7.53, 2.73]], "Si": [[10.53, 6.38, 7.38], [3.33, 5.88, 8.95], [1.62, 3.54, 2.38], [1.28, 4.11, 7.43], [4.88, 8.1, 5.73], [6.65, 4.04, 11.29], [5.2, 2.49, 5.98], [3.78, 4.82, 0.43], [6.86, 9.63, 7.62], [1.07, 1.01, 0.67], [3.82, 11.08, 10.95], [2.35, 2.36, 5.01], [6.72, 8.13, 3.12], [7.95, 3.0, 8.97], [5.38, 5.49, 7.03], [8.0, 3.04, 4.63], [8.05, 2.28, 1.97], [9.57, 9.31, 3.17], [10.23, 4.22, 1.38]]}}, "density": {"method": "The volume that VASP's r²SCAN+rVV10 gave after the learned potential's quench.", "known_error": "It was 4% from the measured density (root mean square) in 45 oxide glasses and dense films.", "g_per_cm3": 2.3}, "thermal_conductivity": {"method": "Calculated by the harmonic theory of Allen and Feldman, in r²SCAN+rVV10 without spin, by our plane-wave PAW DFT code. That relaxed the cell's atoms again at its volume, to 0.003 eV/Å, and found its force constants by perturbation theory, at 500 eV and Γ. They were interpolated to 4×4×4 wavevectors, with the long-ranged forces of the Born charges. A mode's diffusivity sums its couplings to the others by the heat flux, and we gave that sum's delta function a Gaussian's standard deviation of 1.5 meV, which is four spacings of the lower half of the modes. The modes have Bose–Einstein statistics, and the structure is frozen at every temperature. Anharmonicity, the long free paths of sound waves, any electrons' heat and a film's interfaces are left out.", "known_error": "It usually reads low, and it failed its check on films. For about 55 bulk oxide glasses at room temperature, it gave a median 0.8 of the measured value, and 0.65 to 1.1 for eight in ten. About a quarter of those were measured as diffusivities, which we multiplied by our own heat capacities. For 19 oxide and nitride films the median was 0.8 too, but that range was 0.5 to 1.6, and it predicted the changes between one laboratory's films no better than assuming none. In–Zn and In–Ga–Zn oxides read 0.45 to 0.75, and no oxide of Hf or Zr could be checked. Other temperatures are nearly unchecked, and the cold values can be much lower still, as Si₃N₄'s was at 100 K.", "at_300_k_w_per_m_k": 0.804, "along_x_y_and_z_at_300_k_w_per_m_k": [0.953, 0.656, 0.803], "by_temperature_w_per_m_k": {"100 K": 0.432, "150 K": 0.583, "200 K": 0.683, "250 K": 0.753, "300 K": 0.804, "400 K": 0.872, "500 K": 0.915, "600 K": 0.942}}, "dielectric_response": {"method": "Perturbation theory in r²SCAN+rVV10 by our DFT code, on a shifted 2×2×2 mesh, with the ions' part from the harmonic modes at Γ. One soft mode can dominate that part in a cell.", "known_error": "These weren't themselves checked against measurements. In 356 oxide cells both constants were a median 2% above those of a method in VASP, whose static constant erred by about 25% against measured oxides. That one was 1.6 to 1.8 times too high for five of nine films with much La or Zr, and only 0.4 to 0.6 of the four highest measured constants, those of Nb₂O₅, SrTa₂O₆, LaLuO₃ and a bismuth borate.", "electronic_dielectric_constant": 2.29, "static_dielectric_constant": 6.11, "mean_born_charges_e": {"Al": 2.68, "B": 2.13, "Ca": 2.32, "O": -1.67, "Si": 3.14}}, "run_times": ["r²SCAN+rVV10 relaxation, perturbation theory with a field and Allen–Feldman sums in our DFT code (98 atoms): 422 s on 16 vCPUs (AMD EPYC)."]}